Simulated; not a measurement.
{"formula": "TaVGe", "space_group": "Pnma", "property": "relaxed structure and formation energy", "method": {"name": "r²SCAN", "program": "dft", "known_error": "On alloys and other crystals with few anions or none in our tests, it missed measured formation enthalpies by 0.05 eV per atom and volumes by 1.5% on average. Its competing phases and elements may have used any of our builds. Put on one zero, their energies agreed within 0.13 meV per atom in nine of ten, but about one magnetic run in fifty ended in another state."}, "notes": ["A learned potential took the relaxation's first steps, and DFT finished it. No distortion of lower symmetry was looked for, except any that an order of spins or orbitals brings, so the crystal may be unstable against one.", "The values with spin–orbit coupling rest on a further run, with no atom moved. All the others leave it out.", "The hull is built from a list of measured and predicted phases of these elements, in the same method. Most of those were relaxed by a learned potential and then loosely by DFT, which in a few left the potential's cell as it was.", "In our tests the cohesive energies of 22 transition metals missed by 0.4 eV per atom on average, and a compound carries its elements' errors in proportion.", "The states at the Fermi level are averaged over about 0.1 eV.", "The formation energy is relative to bcc Ta, bcc V and diamond Ge."], "values": {"formation_energy_eV_per_atom": -0.473, "energy_above_hull_meV_per_atom": 0, "cohesive_energy_eV_per_atom": 5.98, "band_gap_eV": 0.0, "states_at_fermi_level_per_eV_per_atom": 0.38, "unenhanced_sommerfeld_coefficient_mJ_per_K2_per_mol_of_atoms": 0.88, "density_g_per_cm3": 11.14, "volume_Å3_per_atom": 15.13, "magnetic_order": "none", "formation_energy_with_spin_orbit_eV_per_atom": -0.474, "band_gap_with_spin_orbit_eV": 0.0, "states_at_fermi_level_with_spin_orbit_per_eV_per_atom": 0.36, "dimensions_of_bonding": 3, "is_polar": false, "nearest_neighbours_Å": {"V–Ge": 2.47, "Ta–Ge": 2.64}, "neighbours": {"Ta": "5 Ge (2 at 2.64, 2 at 2.67 and 1 at 2.78 Å), 6 V at 2.85 to 3.32 Å and 4 Ta (2 at 3.24 and 2 at 3.44 Å)", "V": "4 Ge (2 at 2.47, 1 at 2.54 and 1 at 2.57 Å), 2 V at 2.61 Å and 6 Ta at 2.85 to 3.32 Å", "Ge": "4 V (2 at 2.47, 1 at 2.54 and 1 at 2.57 Å) and 5 Ta (2 at 2.64, 2 at 2.67 and 1 at 2.78 Å)"}, "shortest_distances_of_other_pairs_Å": {"Ge–Ge": 3.44}, "lowest_mixture_of_other_formulas": [{"formula": "Ta5Ge3", "space_group": "I4/mcm", "share_of_atoms": 0.333, "formation_energy_eV_per_atom": -0.418, "structure_is_from": "our own calculations"}, {"formula": "V3Ge", "space_group": "Pm-3n", "share_of_atoms": 0.333, "formation_energy_eV_per_atom": -0.384, "structure_is_from": "the Materials Project"}, {"formula": "Ta3V2Ge3", "space_group": "P6_3/mcm", "share_of_atoms": 0.333, "formation_energy_eV_per_atom": -0.433, "structure_is_by_analogy": true}], "energy_above_that_mixture_meV_per_atom": -61}, "structure": {"cell": {"a": 6.595, "b": 3.44, "c": 8.003}, "sites": [["Ta", "4c", 0.0507, 0.25, 0.1666], ["V", "4c", 0.1296, 0.25, 0.5604], ["Ge", "4c", 0.2508, 0.25, 0.8615]], "relaxed_in": "r²SCAN", "before_relaxation": {"source": "a guess, made by putting other elements into another crystal's structure, and relaxing or resizing it with learned potentials", "space_group": "Pnma", "cell": {"a": 6.628, "b": 3.433, "c": 8.005}, "sites": [["Ta", "4c", 0.0509, 0.25, 0.1667], ["V", "4c", 0.1293, 0.25, 0.5599], ["Ge", "4c", 0.2506, 0.25, 0.8617]]}}, "notes_on_the_results": {"notes": ["Another structure of this formula, one built by analogy with a form of TaMnGe, in space group P-62m, lies 43 meV per atom above the crystal.", "The relaxed crystal is itself among the listed phases, one built by analogy with a form of TaFeGe.", "No lower state came from starting with parallel or opposed spins."]}, "run_times": {"relaxation_and_ground_state": ["The learned potential PET-OMat, first guess at the structure, which DFT may not use (12 atoms): 12 s on 4 vCPUs (AMD EPYC).", "r²SCAN single point, 10 runs (12 atoms): from 10 s (168 k-points, light settings) to 37 s (168 k-points, spin-polarised, light settings) on 4 vCPUs (AMD EPYC), summing to 3.4 min.", "r²SCAN single point, 3 runs (spin-polarised, light settings): from 10 s (12 atoms, 168 k-points) to 23 s (24 atoms, 96 k-points) on 16 vCPUs (AMD EPYC), summing to 51 s.", "r²SCAN relaxation (12 atoms, 216 k-points, 5 steps): 11 s on 16 vCPUs (AMD EPYC).", "r²SCAN single point with band energies (12 atoms, 240 k-points, bands at 226 k-points): 13 s on 16 vCPUs (AMD EPYC).", "r²SCAN single point with density of states (12 atoms, 108 k-points, 864-point k-mesh for the density of states): 11 s on 16 vCPUs (AMD EPYC).", "r²SCAN+SOC single point with density of states (12 atoms, 108 k-points, 864-point k-mesh for the density of states): 32 s on 16 vCPUs (AMD EPYC).", "Together these used 46 vCPU-minutes."]}}